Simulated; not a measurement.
{"material": "amorphous Ta₉₁Ti₉ oxide", "nominal_atomic_percent": {"O": 71.06, "Ta": 26.34, "Ti": 2.6}, "how_its_cells_were_made": "The learned potential PET-MAD-S 1.6 cooled 6 melts of about 99 atoms (starting temperature 3700 to 4500 K) at 81 to 99 K/ps, with its pressure corrected to DFT's, to 45% of their starting temperature, and then to 300 K in a few ps. VASP, in r²SCAN+rVV10 without spin, then relaxed each glass's atoms and volume at 0 K. Springs kept the hot anions from pairing. So fast a quench leaves more disorder than a real glass has, and the composition may really crystallise or unmix.", "cell": "Number 6 of 6. One cell's values scatter about the glass's.", "atoms_in_the_cell": {"O": 71, "Ta": 26, "Ti": 3}, "structure": {"method": "A learned potential's quench, last relaxed in r²SCAN+rVV10 by our DFT code.", "cubic_cell_side_angstrom": 11.197, "positions_angstrom": {"O": [[2.59, 2.47, 9.05], [6.22, 4.34, 6.95], [8.35, 8.44, 3.97], [4.11, 0.62, 0.49], [6.61, 0.78, 10.86], [8.91, 11.09, 4.39], [10.97, 10.49, 5.82], [10.5, 1.15, 1.02], [3.85, 2.46, 6.73], [0.59, 5.76, 5.81], [1.18, 0.35, 9.38], [10.68, 3.21, 10.06], [6.39, 7.1, 8.22], [9.02, 6.65, 2.15], [0.31, 7.9, 1.61], [1.52, 10.5, 0.85], [9.96, 0.51, 9.41], [8.43, 5.73, 4.8], [2.67, 10.92, 5.32], [9.79, 2.16, 3.71], [7.78, 5.6, 10.47], [5.85, 7.68, 2.9], [9.47, 0.82, 6.95], [4.37, 5.37, 8.75], [4.91, 3.25, 10.2], [9.47, 9.58, 7.5], [0.27, 0.14, 3.17], [6.55, 1.96, 7.78], [1.55, 3.37, 5.29], [7.73, 1.06, 2.04], [2.2, 9.32, 3.33], [3.08, 7.62, 8.06], [10.83, 8.79, 4.13], [2.87, 6.97, 1.61], [7.35, 9.44, 5.96], [5.27, 0.87, 5.2], [6.09, 6.85, 5.64], [0.83, 5.34, 2.0], [5.29, 2.57, 1.99], [7.45, 2.29, 5.26], [1.73, 7.89, 10.74], [0.68, 7.13, 8.19], [9.48, 5.93, 7.84], [3.17, 9.99, 9.68], [3.69, 5.78, 6.12], [9.18, 4.0, 1.37], [0.78, 1.43, 7.18], [10.62, 5.77, 10.76], [4.99, 5.47, 1.4], [3.99, 9.13, 1.16], [7.0, 4.64, 2.94], [8.77, 8.08, 9.62], [10.52, 4.78, 3.96], [5.53, 10.76, 2.69], [1.75, 1.74, 0.19], [1.45, 9.82, 7.33], [9.85, 7.64, 6.18], [3.13, 0.81, 2.98], [1.94, 7.91, 5.64], [5.2, 3.67, 4.68], [11.15, 9.24, 9.17], [4.67, 0.9, 9.11], [5.96, 7.79, 11.14], [7.88, 3.04, 10.13], [9.35, 9.91, 1.86], [1.11, 2.71, 2.59], [3.16, 4.55, 3.27], [1.98, 4.57, 7.82], [9.75, 3.6, 6.32], [2.28, 4.98, 10.77], [4.81, 9.25, 4.82]], "Ta": [[10.06, 7.8, 8.17], [1.52, 0.89, 2.04], [4.81, 7.35, 1.42], [9.43, 0.61, 2.62], [2.04, 2.8, 7.02], [2.05, 6.38, 6.88], [5.73, 2.53, 6.17], [1.32, 4.24, 3.53], [6.45, 8.33, 4.68], [2.17, 8.85, 1.51], [10.99, 11.0, 7.89], [9.89, 8.3, 2.56], [4.25, 10.96, 4.2], [7.18, 7.19, 9.87], [1.92, 8.8, 8.97], [3.15, 0.69, 10.05], [9.23, 9.5, 5.49], [5.83, 0.87, 1.36], [9.21, 1.96, 5.53], [5.29, 5.86, 7.16], [9.16, 4.22, 10.76], [5.15, 4.19, 2.88], [1.05, 6.17, 0.37], [11.16, 1.46, 10.49], [1.36, 9.59, 5.15], [9.87, 5.48, 5.93]], "Ti": [[6.23, 2.08, 9.58], [3.39, 4.09, 9.61], [8.82, 5.05, 3.01]]}}, "density": {"method": "The volume that VASP's r²SCAN+rVV10 gave after the learned potential's quench.", "known_error": "It was 4% from the measured density (root mean square) in 45 oxide glasses and dense films.", "g_per_cm3": 7.08}, "thermal_conductivity": {"method": "Calculated by the harmonic theory of Allen and Feldman, in r²SCAN+rVV10 without spin, by our plane-wave PAW DFT code. That relaxed the cell's atoms again at its volume, to 0.003 eV/Å, and found its force constants by perturbation theory, at 500 eV and Γ. They were interpolated to 4×4×4 wavevectors, with the long-ranged forces of the Born charges. A mode's diffusivity sums its couplings to the others by the heat flux, and we gave that sum's delta function a Gaussian's standard deviation of 1.1 meV, which is four spacings of the lower half of the modes. The modes have Bose–Einstein statistics, and the structure is frozen at every temperature. Anharmonicity, the long free paths of sound waves, any electrons' heat and a film's interfaces are left out.", "known_error": "It usually reads low, and it failed its check on films. For about 55 bulk oxide glasses at room temperature, it gave a median 0.8 of the measured value, and 0.65 to 1.1 for eight in ten. About a quarter of those were measured as diffusivities, which we multiplied by our own heat capacities. For 19 oxide and nitride films the median was 0.8 too, but that range was 0.5 to 1.6, and it predicted the changes between one laboratory's films no better than assuming none. In–Zn and In–Ga–Zn oxides read 0.45 to 0.75, and no oxide of Hf or Zr could be checked. Other temperatures are nearly unchecked, and the cold values can be much lower still, as Si₃N₄'s was at 100 K.", "at_300_k_w_per_m_k": 0.668, "along_x_y_and_z_at_300_k_w_per_m_k": [0.676, 0.629, 0.7], "by_temperature_w_per_m_k": {"100 K": 0.353, "150 K": 0.472, "200 K": 0.558, "250 K": 0.621, "300 K": 0.668, "400 K": 0.731, "500 K": 0.768, "600 K": 0.791}}, "dielectric_response": {"method": "Perturbation theory in r²SCAN+rVV10 by our DFT code, on a shifted 2×2×2 mesh, with the ions' part from the harmonic modes at Γ. One soft mode can dominate that part in a cell.", "known_error": "These weren't themselves checked against measurements. In 356 oxide cells both constants were a median 2% above those of a method in VASP, whose static constant erred by about 25% against measured oxides. That one was 1.6 to 1.8 times too high for five of nine films with much La or Zr, and only 0.4 to 0.6 of the four highest measured constants, those of Nb₂O₅, SrTa₂O₆, LaLuO₃ and a bismuth borate.", "electronic_dielectric_constant": 4.31, "static_dielectric_constant": 20.6, "mean_born_charges_e": {"O": -2.5, "Ta": 6.2, "Ti": 5.39}}, "run_times": ["r²SCAN+rVV10 relaxation, perturbation theory with a field and Allen–Feldman sums in our DFT code (100 atoms): 594 s on 16 vCPUs (AMD EPYC)."]}